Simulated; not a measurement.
{"formula": "Ca2ZrTiGe2O10", "space_group": "P-1", "property": "Seebeck coefficient against doping and temperature", "of": {"carriers": "electrons"}, "method": {"name": "Boltzmann equation at a constant relaxation time, on r²SCAN's bands with spin–orbit coupling", "program": "The DFT code and BoltzTraP2 26.3.1", "known_error": "In our only tests with gaps over 1 eV in r²SCAN, on three oxides and TiCoSb, whose gaps reach 2.2 eV, it fell short of all 14 measured coefficients, typically by a third."}, "notes": ["BoltzTraP2 interpolated the bands from 371 k-points that symmetry leaves distinct, and misses further points near the edges by about 2 meV.", "Each mass is that of one parabolic band with as many electrons and the same conductivity or Seebeck coefficient.", "While one sign of carrier conducts, the coefficient depends on how the relaxation time changes with energy, and not on its length. The second set of values has scattering in proportion to the density of states, which in doped crystals missed measurements by more, nearly always falling short, and sometimes had the wrong sign.", "The highest power factor is sought among the dopings of 10¹⁷ to 10²¹ per cm³ that give the coefficient the carriers' own sign, and leave the Fermi level within 0.5 eV of the gap.", "Doping only moves the Fermi level in the static crystal's bands, which is crude at 10²¹ per cm³. Phonon drag and polarons are left out, and whether the crystal can be so doped or so heated isn't calculated.", "The remaining notes are on the crystal's structure and ground state.", "In a wide-gap oxide of Ti, V, Nb, Ta, Mo or W, the gap in r²SCAN is typically 0 to 15% below the measured edge of absorption, by our tests."], "caution": "Some of these results are doubtful; see the notes after them.", "structure": {"cell": {"a": 5.479, "b": 5.728, "c": 7.316, "alpha": 104.93, "beta": 101.63, "gamma": 107.1}, "sites": [["Ca", "2i", 0.3356, 0.6772, 0.7063], ["Zr", "1a", 0, 0, 0], ["Ti", "1b", 0, 0, 0.5], ["Ge", "2i", 0.3248, 0.6865, 0.2538], ["O", "2i", 0.0921, 0.9405, 0.7389], ["O", "2i", 0.0769, 0.6773, 0.3764], ["O", "2i", 0.2855, 0.3766, 0.1091], ["O", "2i", 0.3187, 0.8858, 0.1101], ["O", "2i", 0.3821, 0.2315, 0.55]], "relaxed_in": "r²SCAN", "starting_structure": "a calculated one from the Materials Project"}, "values": {"net_doping_per_cm3": [1e+18, 1e+19, 1e+20, 1e+21], "seebeck_coefficient_microvolt_per_K": {"300 K": [-708, -510, -314, -126], "600 K": [-755, -557, -358, -155], "900 K": [-781, -582, -384, -182]}, "seebeck_coefficient_with_scattering_by_density_of_states_microvolt_per_K": {"300 K": [-625, -427, -238, -100], "600 K": [-724, -526, -329, -138], "900 K": [-762, -564, -365, -168]}, "seebeck_coefficient_by_axis_microvolt_per_K": {"best conducting": {"300 K": [-722, -524, -327, -134], "600 K": [-760, -561, -362, -157], "900 K": [-772, -573, -374, -169]}, "second": {"300 K": [-638, -439, -242, -43], "600 K": [-712, -515, -317, -129], "900 K": [-878, -680, -486, -330]}, "third": {"300 K": [-614, -416, -220, -42], "600 K": [-715, -517, -320, -141], "900 K": [-793, -594, -398, -217]}}, "conductivity_over_relaxation_time_1e18_per_ohm_m_s": {"300 K": [0.006, 0.06, 0.58, 4.9], "600 K": [0.0039, 0.039, 0.38, 3.3], "900 K": [0.0028, 0.028, 0.27, 2.4]}, "conductivity_over_relaxation_time_by_axis_1e18_per_ohm_m_s": {"best conducting": {"300 K": [0.015, 0.15, 1.5, 13], "600 K": [0.011, 0.11, 1.0, 9.3], "900 K": [0.0075, 0.075, 0.74, 6.6]}, "second": {"300 K": [0.0023, 0.023, 0.21, 1.1], "600 K": [0.00088, 0.0088, 0.084, 0.58], "900 K": [0.00068, 0.0068, 0.067, 0.6]}, "third": {"300 K": [0.00052, 0.0051, 0.045, 0.18], "600 K": [0.00019, 0.0019, 0.018, 0.12], "900 K": [0.00013, 0.0013, 0.012, 0.1]}}, "fermi_level_above_the_conduction_band_bottom_eV": {"300 K": [-0.15, -0.09, -0.03, 0.05], "600 K": [-0.36, -0.24, -0.12, 0.01], "900 K": [-0.59, -0.41, -0.23, -0.04]}, "conductivity_mass_in_electron_masses": {"300 K": [4.7, 4.7, 4.8, 5.8], "600 K": [7.3, 7.3, 7.4, 8.4], "900 K": [10, 10, 10, 12]}, "seebeck_mass_in_electron_masses": {"300 K": [5.3, 5.3, 5.3, 4.8], "600 K": [3.8, 3.8, 3.8, 3.2], "900 K": [3.1, 3.1, 3.1, 2.7]}, "highest_power_factor_over_relaxation_time_1e10_W_per_m_K2_s": {"300 K": 8.9, "600 K": 8.7, "900 K": 8.2}, "doping_at_that_power_factor_per_cm3": {"300 K": 5e+20, "600 K": 6e+20, "900 K": 8e+20}, "seebeck_coefficient_at_that_power_factor_microvolt_per_K": {"300 K": -179, "600 K": -197, "900 K": -200}, "gap_of_these_bands_eV": 3.65}, "ground_state": {"method": "r²SCAN", "program": "dft", "energy_above_hull_meV_per_atom": 5, "magnetic_order": "none"}, "notes_on_the_results": {"notes": ["The bands have a gap of 3.65 eV, against a gap of 3.65 eV without spin–orbit coupling.", "Within 0.3 eV of their bottom, the conduction bands have minima at Γ (one valley).", "The values without an axis are for grains of all orientations side by side. In so low a symmetry the axes are the conductivity's principal ones, which are found anew at each doping and temperature. It can conduct under 5% as well along the third as it does at best, so the coefficient there is of little use."]}, "run_times": {"this_property": ["r²SCAN+SOC single point with band energies, 3 runs (16 atoms, 60 k-points): from 35 s (bands at 152 k-points) to 53 s (bands at 153 k-points) on 16 vCPUs, summing to 2.2 min.", "BoltzTraP2, band interpolation and Boltzmann transport (16 atoms, 14 bands, 371 irreducible k-points): 5 s on 4 vCPUs (Intel Xeon).", "BoltzTraP2, band interpolation and search for valleys (16 atoms, 14 bands, 371 irreducible k-points): 2 s on 4 vCPUs (Intel Xeon).", "Together these used 35 vCPU-minutes."]}}